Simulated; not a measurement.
{"formula": "Y2ScIn3", "space_group": "P4/mmm", "property": "orbital make-up of the electronic states", "method": {"name": "r²SCAN, with Löwdin's projections of the states", "program": "our DFT code", "known_error": "In our tests on 61 crystals, our DFT code and VASP agreed within 0.05 eV on a centre and 1 point on a share nine times in ten, but another choice of orbitals often changes a share by 10 to 60% of itself, and typically moves a centre by 0.1 eV, or by 0.3 for an early metal's d and 0.7 for a metal's p."}, "notes": ["Our DFT code projects the states on free atoms' orbitals, made orthogonal by Löwdin's method, and our own script averages over energy, so counts and shares are approximate.", "A shell's centre is the mean energy of the middle 80% of its filled states, over all its element's atoms, and its marks are the means around their 10% and 90% points. Its count includes its share of the bonds, so a formally empty shell has one too.", "Energies are from the Fermi level, and states are counted down to −17 eV. A shell may have gaps between its marks, so its centre is a mean and needn't be a level. Weight in a distant band can pull a mark far out, and the centre too.", "Densities of states are of both spins, and are converged to about 5%, except beside narrow peaks and in dips. Those at the Fermi level are averaged over about 0.1 eV, so beside a steep edge they take in its tail.", "The rest of the states lies in shells that aren't named, such as most elements' outer s, or in no orbital, as between the atoms. Most metals' empty p shells aren't projected on, so their neighbours' counts and shares take in part of that weight.", "The d shells of Y and Sc are wide enough to take in part of the neighbours' states, so their weight in the filled states and at the Fermi level can be too high.", "These states are calculated without spin–orbit coupling, which would split In 5p."], "caution": "The crystal's structure or ground state is in some doubt; see the notes after the results.", "values": {"filled_shells": {"Y 4d": {"electrons_per_atom": 2.2, "centre_eV": -2.03, "lower_mark_eV": -5.7, "upper_mark_eV": -0.3}, "Sc 3d": {"electrons_per_atom": 1.9, "centre_eV": -1.72, "lower_mark_eV": -5.2, "upper_mark_eV": -0.2}, "In 5s": {"electrons_per_atom": 1.2, "centre_eV": -6.03, "lower_mark_eV": -7.7, "upper_mark_eV": -3.2}, "In 5p": {"electrons_per_atom": 2.3, "centre_eV": -2.46, "lower_mark_eV": -5.8, "upper_mark_eV": -0.8}}, "states_at_the_fermi_level_per_eV_per_atom": 0.53, "mean_states_per_eV_per_atom_in_ranges_from_the_fermi_level": {"−1.5 to 0 eV": 0.54, "−0.3 to 0 eV": 0.51, "0 to 0.3 eV": 0.53, "0 to 1.5 eV": 1.1}, "shares_at_the_fermi_level_percent": {"Y 4d": 43, "Sc 3d": 28, "In 5p": 17, "In 5s": 6, "the rest": 7}, "states_at_the_fermi_level_per_eV_per_atom_of_its_element": {"Y 4d": 0.69, "Sc 3d": 0.88, "In 5s": 0.059, "In 5p": 0.18}}, "structure": {"cell": {"a": 3.678, "c": 11.118}, "sites": [["Y", "2g", 0, 0, 0.3252], ["Sc", "1a", 0, 0, 0], ["In", "1d", 0.5, 0.5, 0.5], ["In", "2h", 0.5, 0.5, 0.1495]], "relaxed_in": "r²SCAN", "starting_structure": "a calculated one from the Alexandria database"}, "ground_state": {"method": "r²SCAN", "program": "our DFT code", "energy_above_hull_meV_per_atom": 31, "magnetic_order": "none"}, "notes_on_the_results": {"notes": ["Within 1.5 eV of the Fermi level the density of states, per eV and atom and averaged over about 0.1 eV, is highest (1.77) at +0.70 eV. Within 1.5 eV of the Fermi level it is lowest (0.50) at −0.10 eV.", "The remaining notes are on the crystal's structure and ground state.", "Started from a learned potential's guess instead, DFT relaxes the crystal into another form, with space group P4/mmm and 24.95 Å³ per atom, which is 10 meV per atom lower, and which the energy above the hull doesn't count."]}, "run_times": {"this_property": ["Our DFT code, r²SCAN single point with density of states (6 atoms, 400 k-points, 1,944-point k-mesh for the density of states): 38 s on 4 vCPUs (AMD EPYC)."]}}